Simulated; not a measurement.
{"formula": "HfZrFe4", "space_group": "F-43m", "property": "electric field gradients and quadrupole couplings", "method": {"name": "r²SCAN", "program": "dft", "known_error": "In our tests on 74 crystals, none a known magnet or with a U, 83 quadrupole couplings lay typically 10% from the measured ones, but small ones can be far off, and in four salts with nearly degenerate d orbitals Fe's Mössbauer splittings were mostly 1.6 to 3 times too large."}, "notes": ["The gradients are for atoms at rest. Vzz is the tensor's principal value of largest size.", "Spin–orbit coupling is left out, which can move the gradients at and beside Hf. In our tests it moved some heavy elements' by next to nothing, and Bi's in Bi₂Se₃ by over half.", "The gradients are those of the magnetic state, whose order, uneven filling of the orbitals or slight distortion can give a site a gradient or an asymmetry that the structure's symmetry forbids. Where it makes a site's atoms differ, the largest is given.", "The remaining notes are on the crystal's structure and ground state.", "r²SCAN puts the magnetic metals Cr, Fe and Co too low in energy beside many of their compounds, so one that has been made can seem unstable, most of all where that element is among its competing phases.", "r²SCAN can give a metal moments that are too large, or that the real one lacks, and can choose the wrong order."], "structure": {"cell": {"a": 7.065}, "sites": [["Hf", "4a", 0, 0, 0], ["Zr", "4c", 0.25, 0.25, 0.25], ["Fe", "16e", 0.6252, 0.6252, 0.6252]], "relaxed_in": "r²SCAN", "starting_structure": "a calculated one from the Materials Project"}, "values": {"sites": {"Hf": {"Vzz_1e21_V_per_m2": 0.0}, "Zr": {"Vzz_1e21_V_per_m2": 0.0}, "Fe": {"Vzz_1e21_V_per_m2": -5.18, "asymmetry": 0.0, "Vzz_axis": "along ⟨111⟩"}}}, "ground_state": {"method": "r²SCAN", "program": "dft", "energy_above_hull_meV_per_atom": 3, "magnetic_order": "ferrimagnetic"}, "notes_on_the_results": {"notes": ["Among the atoms of Fe, Vzz lies along 4 different directions.", "By Löwdin's projections, Fe's d orbitals hold 6.75 electrons, and dxy + dx²−y² − (dxz + dyz)/2 − dz² is −0.06, with z along the axis of Vzz. These counts move charge from anions to cations, so they compare only between sites with like neighbours, and to about 0.03 electron. A positive imbalance makes Vzz more positive, but uneven p orbitals, which aren't counted, often outweigh it."]}, "run_times": {"this_property": ["r²SCAN single point with electric field gradients (6 atoms, 17×17×17 k-mesh, spin-polarised): 38 s on 16 vCPUs (AMD EPYC).", "r²SCAN single point with electric field gradients (6 atoms, 13×13×13 k-mesh, spin-polarised): 66 s on 4 vCPUs (AMD EPYC).", "r²SCAN single point (6 atoms, 1,024 k-points, spin-polarised): 50 s on 4 vCPUs (AMD EPYC).", "Together these used 18 vCPU-minutes."]}}